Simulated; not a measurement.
{"series": "Ions by the loss of Cl from ZrH₄₋ₙClₙ, in the gas", "what_changes": "the number of H ligands that Cl replaces, n", "about": "These values are gathered from the members' own records, and the series may have further members that aren't given here. A pair of members is compared in the methods that have both. The methods disagree on it if two put it in opposite orders, each by more than any stated margin, and it's otherwise too close to tell if one is within that margin. Signs are counted likewise. A percentage is null where the mean size is within the margin. Agreement between methods doesn't show that they're right.", "quantities": [{"quantity": "the threshold at 0 K of dissociative attachment, with the electron on what is lost, in eV", "methods_and_checks": ["A threshold is the least energy that an electron has to bring for the parts at rest, with no barrier or resonance calculated, and a negative one means that the step gives out energy. Single points in PySCF, in a triple-zeta basis with diffuse functions (quadruple zeta for CCSD(T)), on ωB97X-D3(BJ) structures, with a shared spin–orbit shift and, unless the value is vertical, zero-point energy. A member may never have been made. Each ion has the lowest form that any start reached. Other isomers weren't searched for, and may lie lower. Thresholds of attachment aren't checked against measurements."], "members": [{"member": "e⁻ + ZrH3Cl → ZrH3 + Cl⁻", "ωB97M-V": 1.69, "PBE0-D3(BJ)": 1.71, "r²SCAN-D4": 1.73, "B2GP-PLYP-D3(BJ)": 1.8, "CCSD(T)": 1.77}, {"member": "e⁻ + ZrH2Cl2 → ZrH2Cl + Cl⁻", "note": "ZrH2Cl keeps 1 imaginary mode, of up to 67i cm⁻¹, which pushing the atoms that way didn't remove.", "ωB97M-V": 1.61, "PBE0-D3(BJ)": 1.65, "r²SCAN-D4": 1.67, "B2GP-PLYP-D3(BJ)": 1.73, "CCSD(T)": 1.7}, {"member": "e⁻ + ZrHCl3 → ZrHCl2 + Cl⁻", "ωB97M-V": 1.48, "PBE0-D3(BJ)": 1.54, "r²SCAN-D4": 1.57, "B2GP-PLYP-D3(BJ)": 1.62, "CCSD(T)": 1.57}, {"member": "e⁻ + ZrCl4 → ZrCl3 + Cl⁻", "ωB97M-V": 1.27, "PBE0-D3(BJ)": 1.34, "r²SCAN-D4": 1.37, "B2GP-PLYP-D3(BJ)": 1.43, "CCSD(T)": 1.36}], "agreement": {"margin": 0.05, "all methods": {"on_each_member's_sign": {"agree": 4, "disagree": 0}, "on_each_pair's_order": {"agree": 6, "disagree": 0}}, "PBE0-D3(BJ) against ωB97M-V": {"on_each_member's_sign": {"agree": 4, "disagree": 0}, "on_each_pair's_order": {"agree": 6, "disagree": 0}, "mean_difference": 0.0475, "mean_absolute_difference_as_percent_of_the_mean_size": 3.1, "mean_absolute_difference_in_changes_between_members_as_percent_of_their_mean_size": 12.2}, "r²SCAN-D4 against ωB97M-V": {"on_each_member's_sign": {"agree": 4, "disagree": 0}, "on_each_pair's_order": {"agree": 6, "disagree": 0}, "mean_difference": 0.0725, "mean_absolute_difference_as_percent_of_the_mean_size": 4.8, "mean_absolute_difference_in_changes_between_members_as_percent_of_their_mean_size": 15.1}, "B2GP-PLYP-D3(BJ) against ωB97M-V": {"on_each_member's_sign": {"agree": 4, "disagree": 0}, "on_each_pair's_order": {"agree": 6, "disagree": 0}, "mean_difference": 0.133, "mean_absolute_difference_as_percent_of_the_mean_size": 8.8, "mean_absolute_difference_in_changes_between_members_as_percent_of_their_mean_size": 12.2}, "CCSD(T) against ωB97M-V": {"on_each_member's_sign": {"agree": 4, "disagree": 0}, "on_each_pair's_order": {"agree": 6, "disagree": 0}, "mean_difference": 0.0875, "mean_absolute_difference_as_percent_of_the_mean_size": 5.8, "mean_absolute_difference_in_changes_between_members_as_percent_of_their_mean_size": 2.2}}}, {"quantity": "the threshold at 0 K of dissociative ionisation, in eV", "methods_and_checks": ["A threshold is the least energy that an electron has to bring for the parts at rest, with no barrier or resonance calculated, and a negative one means that the step gives out energy. Single points in PySCF, in a triple-zeta basis with diffuse functions (quadruple zeta for CCSD(T)), on ωB97X-D3(BJ) structures, with a shared spin–orbit shift and, unless the value is vertical, zero-point energy. A member may never have been made. Each ion has the lowest form that any start reached. Other isomers weren't searched for, and may lie lower. The check that follows covers only the members that are marked as within it. On 16 measured thresholds of dissociative ionisation (of halomethanes, three hydrides and three carbonyls), ωB97M-V is off by a mean of 0.25 eV (2.1%), which passes the limit of 3% that was set beforehand, as do its trends."], "members": [{"member": "e⁻ + ZrH3Cl → ZrH3⁺ + Cl + 2 e⁻", "ωB97M-V": 12.68, "PBE0-D3(BJ)": 12.69, "r²SCAN-D4": 12.81, "B2GP-PLYP-D3(BJ)": 12.75, "CCSD(T)": 12.72}, {"member": "e⁻ + ZrH2Cl2 → ZrH2Cl⁺ + Cl + 2 e⁻", "ωB97M-V": 12.69, "PBE0-D3(BJ)": 12.65, "r²SCAN-D4": 12.73, "B2GP-PLYP-D3(BJ)": 12.73, "CCSD(T)": 12.71}, {"member": "e⁻ + ZrHCl3 → ZrHCl2⁺ + Cl + 2 e⁻", "ωB97M-V": 12.73, "PBE0-D3(BJ)": 12.66, "r²SCAN-D4": 12.72, "B2GP-PLYP-D3(BJ)": 12.75, "CCSD(T)": 12.75}, {"member": "e⁻ + ZrCl4 → ZrCl3⁺ + Cl + 2 e⁻", "ωB97M-V": 12.74, "PBE0-D3(BJ)": 12.68, "r²SCAN-D4": 12.72, "B2GP-PLYP-D3(BJ)": 12.76, "CCSD(T)": 12.77}], "agreement": {"margin": 0.05, "all methods": {"on_each_member's_sign": {"agree": 4, "disagree": 0}, "on_each_pair's_order": {"agree": 0, "disagree": 1, "too_close_to_tell": 5}}, "PBE0-D3(BJ) against ωB97M-V": {"on_each_member's_sign": {"agree": 4, "disagree": 0}, "on_each_pair's_order": {"agree": 0, "disagree": 0, "too_close_to_tell": 6}, "mean_difference": -0.04, "mean_absolute_difference_as_percent_of_the_mean_size": 0.4, "mean_absolute_difference_in_changes_between_members_as_percent_of_their_mean_size": null}, "r²SCAN-D4 against ωB97M-V": {"on_each_member's_sign": {"agree": 4, "disagree": 0}, "on_each_pair's_order": {"agree": 0, "disagree": 1, "too_close_to_tell": 5}, "mean_difference": 0.035, "mean_absolute_difference_as_percent_of_the_mean_size": 0.4, "mean_absolute_difference_in_changes_between_members_as_percent_of_their_mean_size": null}, "B2GP-PLYP-D3(BJ) against ωB97M-V": {"on_each_member's_sign": {"agree": 4, "disagree": 0}, "on_each_pair's_order": {"agree": 0, "disagree": 0, "too_close_to_tell": 6}, "mean_difference": 0.0375, "mean_absolute_difference_as_percent_of_the_mean_size": 0.3, "mean_absolute_difference_in_changes_between_members_as_percent_of_their_mean_size": null}, "CCSD(T) against ωB97M-V": {"on_each_member's_sign": {"agree": 4, "disagree": 0}, "on_each_pair's_order": {"agree": 0, "disagree": 0, "too_close_to_tell": 6}, "mean_difference": 0.0275, "mean_absolute_difference_as_percent_of_the_mean_size": 0.2, "mean_absolute_difference_in_changes_between_members_as_percent_of_their_mean_size": null}}}, {"quantity": "the threshold at 0 K of dissociative attachment, with the electron on what remains, in eV", "methods_and_checks": ["A threshold is the least energy that an electron has to bring for the parts at rest, with no barrier or resonance calculated, and a negative one means that the step gives out energy. Single points in PySCF, in a triple-zeta basis with diffuse functions (quadruple zeta for CCSD(T)), on ωB97X-D3(BJ) structures, with a shared spin–orbit shift and, unless the value is vertical, zero-point energy. A member may never have been made. Each ion has the lowest form that any start reached. Other isomers weren't searched for, and may lie lower. Thresholds of attachment aren't checked against measurements."], "members": [{"member": "e⁻ + ZrH3Cl → ZrH3⁻ + Cl", "note": "The singlet of ZrH3⁻ lies too close to its triplet to be sure of its spin.", "ωB97M-V": 4.55, "PBE0-D3(BJ)": 4.45, "r²SCAN-D4": 4.47, "B2GP-PLYP-D3(BJ)": 4.68, "CCSD(T)": 4.58}, {"member": "e⁻ + ZrH2Cl2 → ZrH2Cl⁻ + Cl", "note": "The singlet of ZrH2Cl⁻ lies too close to its triplet to be sure of its spin.", "ωB97M-V": 4.13, "PBE0-D3(BJ)": 4.06, "r²SCAN-D4": 4.1, "B2GP-PLYP-D3(BJ)": 4.26, "CCSD(T)": 4.19}, {"member": "e⁻ + ZrHCl3 → ZrHCl2⁻ + Cl", "note": "The singlet of ZrHCl2⁻ lies too close to its triplet to be sure of its spin.", "ωB97M-V": 3.76, "PBE0-D3(BJ)": 3.73, "r²SCAN-D4": 3.8, "B2GP-PLYP-D3(BJ)": 3.9, "CCSD(T)": 3.82}, {"member": "e⁻ + ZrCl4 → ZrCl3⁻ + Cl", "note": "The methods disagree on the spin of ZrCl3⁻: the triplet is lower in PBE0-D3(BJ), by up to 0.02 eV. The relaxed ZrCl3⁻ is taken as the singlet in every method. In the reference determinant of B2GP-PLYP-D3(BJ), ZrCl3⁻ is a mixture of spins (⟨S²⟩ is 0.62, against 0.00 for a pure singlet), which makes B2GP-PLYP-D3(BJ) less sure.", "ωB97M-V": 3.44, "PBE0-D3(BJ)": 3.57, "r²SCAN-D4": 3.66, "B2GP-PLYP-D3(BJ)": 3.63, "CCSD(T)": 3.43}], "agreement": {"margin": 0.05, "all methods": {"on_each_member's_sign": {"agree": 4, "disagree": 0}, "on_each_pair's_order": {"agree": 6, "disagree": 0}}, "PBE0-D3(BJ) against ωB97M-V": {"on_each_member's_sign": {"agree": 4, "disagree": 0}, "on_each_pair's_order": {"agree": 6, "disagree": 0}, "mean_difference": -0.0175, "mean_absolute_difference_as_percent_of_the_mean_size": 2.1, "mean_absolute_difference_in_changes_between_members_as_percent_of_their_mean_size": 19.7}, "r²SCAN-D4 against ωB97M-V": {"on_each_member's_sign": {"agree": 4, "disagree": 0}, "on_each_pair's_order": {"agree": 6, "disagree": 0}, "mean_difference": 0.0375, "mean_absolute_difference_as_percent_of_the_mean_size": 2.3, "mean_absolute_difference_in_changes_between_members_as_percent_of_their_mean_size": 26.2}, "B2GP-PLYP-D3(BJ) against ωB97M-V": {"on_each_member's_sign": {"agree": 4, "disagree": 0}, "on_each_pair's_order": {"agree": 6, "disagree": 0}, "mean_difference": 0.147, "mean_absolute_difference_as_percent_of_the_mean_size": 3.7, "mean_absolute_difference_in_changes_between_members_as_percent_of_their_mean_size": 5.1}, "CCSD(T) against ωB97M-V": {"on_each_member's_sign": {"agree": 4, "disagree": 0}, "on_each_pair's_order": {"agree": 6, "disagree": 0}, "mean_difference": 0.035, "mean_absolute_difference_as_percent_of_the_mean_size": 1.0, "mean_absolute_difference_in_changes_between_members_as_percent_of_their_mean_size": 6.5}}}]}